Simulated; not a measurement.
{"formula": "Na8TiP4", "space_group": "Fd-3m", "property": "relaxed structure and formation energy", "method": {"name": "r²SCAN", "program": "dft", "known_error": "On compounds other than oxides and halides in our tests, it missed measured formation enthalpies by 0.06 eV per atom and volumes by 1.6% on average. Its competing phases and elements may have used any of our builds. Put on one zero, their energies agreed within 0.13 meV per atom in nine of ten, but about one magnetic run in fifty ended in another state."}, "notes": ["A learned potential took the relaxation's first steps, and DFT finished it. No distortion of lower symmetry was looked for, except any that an order of spins or orbitals brings, so the crystal may be unstable against one.", "The hull is built from a list of measured and predicted phases of these elements, in the same method. Most of those were relaxed by a learned potential and then loosely by DFT, which in a few left the potential's cell as it was.", "In our tests the cohesive energies of 22 transition metals missed by 0.4 eV per atom on average, and a compound carries its elements' errors in proportion.", "A label such as Na1 counts that element's sites, in the structure's order.", "Our list of phases has no other structure of this formula, so none was compared.", "The gap in r²SCAN is typically 20 to 30% too narrow, by our tests."], "values": {"formation_energy_eV_per_atom": -0.648, "energy_above_hull_meV_per_atom": 0, "cohesive_energy_eV_per_atom": 2.71, "band_gap_eV": 1.73, "gap_is_direct": false, "least_direct_gap_eV": 1.93, "density_g_per_cm3": 1.97, "volume_Å3_per_atom": 23.08, "magnetic_order": "none", "dimensions_of_bonding": 3, "is_polar": false, "nearest_neighbours_Å": {"Ti–P": 2.41, "Na–Ti": 2.9, "Na–P": 2.94}, "neighbours": {"Na1": "2 Ti at 2.90 Å, 6 P at 3.09 Å and 6 Na at 3.14 Å [NaP₆ octahedron, angles 79 to 101°]", "Na2": "4 P (2 at 2.94 and 2 at 3.06 Å) and 2 Na at 3.14 Å [NaP₄, with angles of 80, 105 and 140°]", "Ti": "4 P at 2.41 Å and 4 Na at 2.90 Å [TiP₄ tetrahedron]", "P": "1 Ti at 2.41 Å and 9 Na (3 at 2.94, 3 at 3.06 and 3 at 3.09 Å)"}, "lowest_mixture_of_other_formulas": [{"formula": "Na3P", "space_group": "P6_3/mmc", "share_of_atoms": 0.747, "formation_energy_eV_per_atom": -0.469, "structure_is_from": "the Materials Project"}, {"formula": "TiP", "space_group": "P6_3/mmc", "share_of_atoms": 0.154, "formation_energy_eV_per_atom": -1.314, "structure_is_from": "the Materials Project"}, {"formula": "Na5P4", "space_group": "C2/m", "share_of_atoms": 0.099, "formation_energy_eV_per_atom": -0.513, "structure_is_by_analogy": true}], "energy_above_that_mixture_meV_per_atom": -45}, "structure": {"origin_choice": 2, "cell": {"a": 13.389}, "sites": [["Na", "16c", 0, 0, 0], ["Na", "48f", 0.4044, 0.125, 0.125], ["Ti", "8a", 0.125, 0.125, 0.125], ["P", "32e", 0.229, 0.229, 0.229]], "relaxed_in": "r²SCAN", "before_relaxation": {"source": "a guess, made by putting other elements into another crystal's structure, and relaxing or resizing it with learned potentials", "space_group": "Fd-3m", "origin_choice": 2, "cell": {"a": 13.374}, "sites": [["Na", "16c", 0, 0, 0], ["Na", "48f", 0.4032, 0.125, 0.125], ["Ti", "8a", 0.125, 0.125, 0.125], ["P", "32e", 0.231, 0.231, 0.231]]}}, "notes_on_the_results": {"notes": ["Through its 6 P, Na1 shares faces with 6 Na and 2 Ti, edges with 6 Na, and corners with 18 Na (Na–P–Na 129 to 147°). Through its 4 P, Na2 shares faces with 2 Na, edges with 4 Na and 1 Ti, and corners with 18 Na (Na–P–Na 91 to 150°) and 2 Ti. Through its 4 P, Ti shares faces with 4 Na, edges with 6 Na, and corners with 12 Na.", "The formation energy is relative to bcc Na, ω-Ti (lower in r²SCAN than its usual form) and black P (measured enthalpies usually start from red P or else from white P, which lies higher).", "The relaxed crystal is itself among the listed phases, one built by analogy with a form of Na₈TiAs₄.", "No moments survive from a start with parallel spins.", "The band gap is indirect, from Γ to a point near k = (0.67, 0.67, 0.03). The least direct gap lies at a point near k = (0.3, 0.3, 0.3). Here k is in the reciprocal axes of the conventional cell."]}, "run_times": {"relaxation_and_ground_state": ["The learned potential PET-MAD, first guess at the structure, which DFT may not use (26 atoms): 8 s on 4 vCPUs (Intel Xeon).", "r²SCAN single point, 2 runs (26 atoms): 15 s (4×4×4 k-mesh) and 19 s (16 k-points, spin-polarised) on 4 vCPUs (Intel Xeon).", "r²SCAN relaxation (26 atoms, 16 k-points, 4 steps): 15 s on 4 vCPUs (Intel Xeon).", "r²SCAN single point with band energies, 2 runs (26 atoms, 16 k-points): 6 s (bands at 22 k-points) and 7 s (bands at 32 k-points) on 16 vCPUs (AMD EPYC).", "r²SCAN single point with band energies (26 atoms, 16 k-points, bands at 11 k-points): 19 s on 4 vCPUs (Intel Xeon).", "Together these used 8.5 vCPU-minutes."]}}